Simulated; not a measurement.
{"formula": "KSmHP3O10", "space_group": "P-1", "property": "relaxed structure and formation energy", "method": {"name": "r²SCAN", "program": "our DFT code", "known_error": "On compounds of trivalent lanthanides with 4f in the core in our tests, it missed measured volumes by 1.5% and five formation enthalpies by 0.1 eV per atom on average. Its competing phases and elements may have used any of our builds. Put on one zero, their energies agreed within 0.13 meV per atom in nine of ten, but about one magnetic run in fifty ended in another state."}, "notes": ["A learned potential took the relaxation's first steps, and DFT finished it. No distortion of lower symmetry was looked for, except any that an order of spins or orbitals brings, so the crystal may be unstable against one.", "The hull is built from a list of measured and predicted phases of these elements, in the same method. Most of those were relaxed by a learned potential and then loosely by DFT, which in a few left the potential's cell as it was.", "A label such as P1 counts that element's sites, in the structure's order.", "Our list of phases has no other structure of this formula, so none was compared.", "Sm is calculated as trivalent, with its 4f electrons held in the core, so their moment and levels are left out. Its PAW file is pslibrary's, regenerated with an added f projector that was set by agreement with VASP.", "Holding 4f in the core leaves false steps in formation energy from one lanthanide to the next. In our tests against measurement, and relative to La₂O₃, the sesquioxides in plain r²SCAN are bound too weakly by 0.4 eV for each Pr, 0.25 for Nd and 0.1 for Sm, and too strongly by up to 0.1 for Tb to Er and 0.2 for Tm. Gd's and Lu's, with 4f in the valence, are 0.15 and 0.2 too weak on that scale. The steps are smaller in alloys. The energy above the hull mostly cancels these steps. A frozen 4f shell overstates the lanthanides' contraction. In our r²SCAN tests against measured cells, insulators' volumes were typically 2% too large with Pr or Nd and 1 to 2% too small with Dy to Tm, against 0.5% too large with Y, La or Lu. Sm's empty 4f level may really lie below the conduction band, and narrow the gap.", "The gap in r²SCAN is usually too narrow, unless a real 4f level lies inside it."], "structure": {"cell": {"a": 6.961, "b": 7.729, "c": 8.563, "alpha": 73.49, "beta": 73.52, "gamma": 82.51}, "sites": [["K", "2i", 0.2076, 0.2181, 0.038], ["Sm", "2i", 0.2253, 0.1292, 0.5117], ["H", "2i", 0.3137, 0.6974, 0.0792], ["P", "2i", 0.1467, 0.5385, 0.639], ["P", "2i", 0.3286, 0.7291, 0.8152], ["P", "2i", 0.3296, 0.8082, 0.3412], ["O", "2i", 0.0421, 0.3455, 0.3358], ["O", "2i", 0.1348, 0.9277, 0.3699], ["O", "2i", 0.1345, 0.3387, 0.6759], ["O", "2i", 0.1938, 0.891, 0.7622], ["O", "2i", 0.2571, 0.6415, 0.009], ["O", "2i", 0.278, 0.6024, 0.4489], ["O", "2i", 0.2831, 0.564, 0.7514], ["O", "2i", 0.4173, 0.8003, 0.1626], ["O", "2i", 0.4498, 0.2475, 0.2427], ["O", "2i", 0.4644, 0.869, 0.426]], "relaxed_in": "r²SCAN", "before_relaxation": {"source": "a calculated one from the Materials Project", "space_group": "P-1", "cell": {"a": 7.041, "b": 7.819, "c": 8.669, "alpha": 73.73, "beta": 73.58, "gamma": 82.56}, "sites": [["K", "2i", 0.2113, 0.215, 0.0359], ["Sm", "2i", 0.227, 0.1306, 0.5108], ["H", "2i", 0.3114, 0.6995, 0.0787], ["P", "2i", 0.1447, 0.5392, 0.6388], ["P", "2i", 0.3268, 0.7306, 0.8138], ["P", "2i", 0.3276, 0.8078, 0.3425], ["O", "2i", 0.0445, 0.3466, 0.3365], ["O", "2i", 0.1341, 0.9277, 0.3727], ["O", "2i", 0.1358, 0.34, 0.6736], ["O", "2i", 0.1948, 0.8932, 0.7591], ["O", "2i", 0.2541, 0.6458, 0.0066], ["O", "2i", 0.2771, 0.6034, 0.4503], ["O", "2i", 0.2785, 0.5646, 0.7528], ["O", "2i", 0.4107, 0.7979, 0.1646], ["O", "2i", 0.4519, 0.2488, 0.2442], ["O", "2i", 0.4658, 0.8702, 0.4226]]}}, "values": {"formation_energy_eV_per_atom": -2.613, "energy_above_hull_meV_per_atom": 0, "band_gap_eV": 6.32, "gap_is_direct": false, "least_direct_gap_eV": 6.39, "density_g_per_cm3": 3.48, "volume_Å3_per_atom": 13.22, "magnetic_order_without_4f_moments": "none", "dimensions_of_bonding": 3, "is_polar": false, "nearest_neighbours_Å": {"H–O": 1.01, "P–O": 1.49, "Sm–O": 2.35, "K–O": 2.7}, "neighbours": {"K": "10 O at 2.70 to 3.38 Å [2 more O at 3.81 to 3.90 Å]", "Sm": "8 O at 2.35 to 2.57 Å", "H": "1 O at 1.01 Å, facing 1 O at 1.56 Å (O–H···O 172°)", "P1, P2 and P3": "4 O at 1.49 to 1.62 Å", "O1, O3, O4 and O9": "1 P at 1.49 to 1.51 Å, 1 Sm at 2.35 to 2.41 Å and 1 K at 2.82 to 3.14 Å", "O2": "1 P at 1.54 Å, 2 Sm at 2.46 and 2.47 Å and 1 K at 3.04 Å", "O5": "1 H at 1.01 Å, 1 P at 1.56 Å and 2 K at 3.27 and 3.37 Å", "O6": "2 P at 1.60 and 1.62 Å (127° apart)", "O7": "2 P at 1.60 and 1.62 Å (136° apart) and 1 K at 3.06 Å", "O8": "1 P at 1.49 Å and 2 K at 2.70 and 3.38 Å", "O10": "1 P at 1.52 Å and 2 Sm at 2.37 and 2.57 Å"}, "shortest_distances_of_other_pairs_Å": {"K–P": 3.59, "K–Sm": 3.95}, "lowest_mixture_of_other_formulas": [{"formula": "KSmP4O12", "space_group": "C2/c", "share_of_atoms": 0.562, "formation_energy_eV_per_atom": -2.661, "structure_is_from": "the Materials Project"}, {"formula": "KH2PO4", "space_group": "Fdd2", "share_of_atoms": 0.25, "formation_energy_eV_per_atom": -1.964, "structure_is_from": "the Materials Project"}, {"formula": "SmPO4", "space_group": "P2_1/c", "share_of_atoms": 0.188, "formation_energy_eV_per_atom": -3.272, "structure_is_from": "the Materials Project"}], "energy_above_that_mixture_meV_per_atom": -12}, "notes_on_the_results": {"notes": ["Through its 8 O, Sm shares edges with 2 Sm and 1 P, and corners with 6 P. Through its 4 O, P1 shares corners with 2 Sm and 2 P (P–O–P 127 to 136°). Through its 4 O, P2 shares corners with 2 Sm and 1 P (P–O–P 136°). Through its 4 O, P3 shares an edge with 1 Sm, and corners with 2 Sm and 1 P (P–O–P 127°). That count leaves out K.", "The formation energy is relative to bcc K, rhombohedral Sm, H₂ molecules, black P (measured enthalpies usually start from red P or else from white P, which lies higher) and O₂ molecules.", "The relaxed crystal is itself among the listed phases, one from the Materials Project, and the Materials Project or the COD lists a sample in its space group.", "No moments survive from a start with parallel spins.", "The band gap is indirect, from the zone-boundary point k = (0, 0, 0.5) to Γ. The least direct gap lies at Γ. Here k is in the reciprocal axes of the conventional cell."]}, "run_times": {"relaxation_and_ground_state": ["The learned potential PET-OMat, first guess at the structure, which DFT may not use (32 atoms): 15 s on 4 vCPUs (Intel Xeon).", "Our DFT code, r²SCAN single point, 2 runs (32 atoms): 18 s (24 k-points, spin-polarised) and 19 s (100 k-points) on 16 vCPUs (AMD EPYC).", "Our DFT code, r²SCAN relaxation (32 atoms, 24 k-points, 9 steps): 20 s on 16 vCPUs (AMD EPYC).", "Our DFT code, r²SCAN single point with band energies, 2 runs (32 atoms, 24 k-points): 11 s (bands at 14 k-points) and 23 s (bands at 104 k-points) on 16 vCPUs (AMD EPYC).", "Together these used 25 vCPU-minutes."]}}